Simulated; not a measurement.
{"formula": "Y2Ti2O7", "space_group": "Fd-3m", "property": "the optical frequencies, with the atoms that move in each", "method": {"name": "lattice dynamics at Γ, starting from the crystal as relaxed in RPBE", "program": "our DFT code", "run_in": "RPBE", "as_run": ["Our DFT code calculated the vibrations at Γ by perturbation theory in RPBE, for the relaxed crystal."], "in_general": "The harmonic frequencies at the zone centre of the primitive cell are calculated in the ground state's own method and magnetic order, for a metal or an insulator. They leave out the longitudinal shift, anharmonicity and the rest of the zone, so they can't show that a crystal is stable. Against 15 or more crystals' measurements, r²SCAN's and HSE06's highest frequency was typically 2 or 3% off, more if soft. Our DFT code gives the force constants, or VASP the forces on displaced atoms, from which our own scripts take them. The scripts impose the crystal's symmetry and the acoustic sum rule, and find the modes.", "caveats": ["An imaginary frequency means that in RPBE the crystal would distort along that vibration."]}, "notes": ["Our DFT code calculated the vibrations at Γ by perturbation theory in RPBE, for the relaxed crystal."], "caution": "Some of these results are doubtful; see the notes after them.", "values": {"lowest_optical_vibration_at_Γ_in_cm⁻¹": -106, "highest_vibration_at_Γ_without_the_longitudinal_shift_in_cm⁻¹": 732}, "structure": {"origin_choice": 2, "cell": {"a": 10.239}, "sites": [["Y", "16c", 0, 0, 0], ["Ti", "16d", 0.5, 0.5, 0.5], ["O", "8a", 0.125, 0.125, 0.125], ["O", "48f", 0.4206, 0.125, 0.125]], "relaxed_in": "RPBE", "starting_structure": "a measured one from the Crystallography Open Database"}, "notes_on_the_results": {"notes": ["Optical vibrations at Γ in cm⁻¹, each with the element that has the largest share of its kinetic energy: 106i (×3, 71% Ti), 95i (×3, 100% Ti), 41i (×3, 99% Y), 38 (×2, 87% Y), 73 (×3, 61% Y), 161 (×3, 56% O), 167 (×2, 72% O), 228 (×3, 66% O), 240 (×3, 100% O), 261 (52% O), 268 (×3, 99% O), 276 (×3, 100% O), 292 (×2, 100% O), 331 (×3, 60% Ti), 371 (49% Y), 395 (43% Ti), 403 (×3, 87% O), 413 (×3, 100% O), 449 (×2, 74% Ti), 478 (100% O), 494 (×3, 100% O), 506 (×3, 67% O), 536 (×3, 100% O), 537 (×3, 100% O), 732 (×3, 100% O). In a polar crystal these are the transverse frequencies.", "An imaginary frequency means that in RPBE the crystal would distort along that vibration. Moving the atoms along the vibration at 106i cm⁻¹ would lower the space group to I4_1md, R3m or Ima2, or further, depending on how its components are combined.", "By site, the lowest vibration's kinetic energy is 71% Ti and 24% O2.", "With an imaginary vibration, no element's frequency in step with its copies is given, nor the root mean square of all."]}, "run_times": {"this_calculation": ["Our DFT code, RPBE DFPT Γ-point phonons with their ground state (22 atoms, 4×4×4 k-mesh): 57 s on 16 vCPUs (AMD EPYC)."]}}